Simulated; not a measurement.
{"formula": "Mg4Sb2O9", "space_group": "P-3c1", "property": "point defect", "of": {"defect": "F on O's site", "site": ["O", "12g", 0.0288, 0.3525, 0.9144]}, "method": {"name": "r²SCAN supercell at one k-point, searched from several starting structures in PBEsol, corrected for its size, and set against HSE06's band edges", "program": "VASP 6.6.1, with our DFT code for the band edges and the permittivity, and pydefect 0.10.1 for the correction"}, "notes": ["Charges from +1 to −1 were calculated, in a supercell of 120 atoms whose images lie 10.3 Å apart. There, at one mean-value k-point, away from Γ, VASP relaxed twelve defect structures with PBEsol, and then, with r²SCAN, the best at each charge that the defect held. A relaxation stops, often at its first step in the second functional, once it is predicted to gain under 4 meV more in the first or 8 meV in the second, and that gain is counted. One that runs out of steps may have up to 50 meV left. The size correction (after Kumagai and Oba) uses a static permittivity of 8.3 to 11.1 by axis. Of two sites it is on the one that is lowest at a charge of +1, by 0.08 eV in PBEsol. Its other charges were started only there, and on another site its levels may differ.", "The remaining notes are on the crystal's structure and ground state.", "The gap in r²SCAN is typically 20 to 30% too narrow, by our tests."], "caution": "Some of these results are doubtful; see the notes after them.", "values": {"host_band_gap_eV": 4.82, "stable_charges": [1, 0, -1], "transition_levels": [{"charges": "+1/0", "above_valence_band_eV": 3.84, "below_conduction_band_eV": 0.99}, {"charges": "0/-1", "above_valence_band_eV": 3.86, "below_conduction_band_eV": 0.97}], "formation_energy_with_fermi_level_at_valence_band_top_eV": {"+1": -2.13, "0": 1.71, "-1": 5.57}, "formation_energy_with_fermi_level_in_mid_gap_eV": 0.28, "growth_for_these_energies": {"favours_the_defect": "most", "chemical_potentials_from_elements_at_0_K_eV": {"F": -3.88, "O": -2.21}, "in_equilibrium_with": ["solid MgO from the Materials Project", "solid MgF₂ from the Materials Project", "solid MgSb₂O₄ from the Materials Project"]}, "unpaired_electrons": {"+1": 0, "0": 1, "-1": 0}, "capture_of_a_carrier": {"charge_before": 0, "captures": "hole", "zero_phonon_line_eV": 3.84, "relaxation_energy_eV": 1.64, "mean_phonon_energy_meV": 54, "huang_rhys_factor": 30.6, "classical_barrier_to_nonradiative_capture_eV": 0.73, "emission_peak_if_radiative_eV": 2.19, "emission_width_at_300_K_eV": 0.79}}, "structure": {"cell": {"a": 5.169, "c": 13.962}, "sites": [["Mg", "4d", "1/3", "2/3", 0.0175], ["Mg", "4d", "1/3", "2/3", 0.3131], ["Sb", "4c", 0, 0, 0.1441], ["O", "6f", 0.2864, 0, 0.25], ["O", "12g", 0.0288, 0.3525, 0.9144]], "relaxed_in": "r²SCAN", "starting_structure": "a calculated one from the Alexandria database"}, "ground_state": {"method": "r²SCAN", "program": "our DFT code", "energy_above_hull_meV_per_atom": 0, "magnetic_order": "none"}, "notes_on_the_results": {"notes": ["Aligned by the mean electrostatic potential, HSE06's valence-band top lies 0.87 eV below r²SCAN's, and its conduction-band bottom 0.27 eV above r²SCAN's, whose gap is 3.68 eV with the supercell's settings. These values leave out spin–orbit coupling, which hardly changes the ground state's gap. Unless it is said below, a deep level stays put while those edges move, so its depth changes by that edge's shift.", "At a charge of +1, it has 1 Sb at 2.09 Å and 3 Mg at 2.14 to 2.30 Å, where O had 1 Sb at 1.93 Å and 3 Mg at 2.06 to 2.15 Å. At a charge of 0, with one unpaired electron and 69% of the atoms' spin on one Sb and two O, it has 3 Mg at 1.99 to 2.13 Å and 1 Sb at 2.41 Å, where O had 1 Sb at 1.93 Å and 3 Mg at 2.06 to 2.15 Å, and lies 0.4 Å off the site. At a charge of −1, it has 3 Mg at 1.93 to 2.09 Å, where O had 1 Sb at 1.93 Å and 3 Mg at 2.06 to 2.15 Å (of which 1 Sb is now 2.56 Å away), and lies 0.6 Å off the site.", "At a charge of 0 the defect can capture a hole from the valence-band top, which frees 3.84 eV. The atoms then move, by 2.8 amu^½ Å in mass-weighted distance, and give 1.64 eV to phonons, so the emission peaks at 2.19 eV. Of that relaxation, 0.29 eV is the correction for the cell's size, mostly for the ions' polarisation beyond it. The motion and its forces are only those within the cell. By the forces that set off that motion, the phonons' mean energy is 54 meV, and so the Huang–Rhys factor is 31. That makes the band 0.70 eV wide at half its height in the cold, and 0.79 eV at 300 K. The two states' parabolas cross 0.73 eV up, which is the classical barrier to capture without light. Any error in HSE06's gap passes into these energies. Stiff modes rule the phonons' mean energy, so the Huang–Rhys factor is a lower bound. The hole is taken from its band's edge, though by this method it first traps itself in this crystal, by 0.73 eV, which would lower the zero-phonon line by as much. In our tests in GaN, this method's emission peaks were 0.15 to 0.9 eV too low.", "F₂ and O₂ are taken as no richer than at 1000 K and 1 bar, and all else is at 0 K. With the Fermi level less than 2.13 eV above the valence-band top its energy is below zero, so it would form until it had pushed the Fermi level back.", "The charge 0 is stable by only 0.01 eV, which is within this method's error, so it may not be stable at all. Only the nearest neighbours are listed, so longer bonds may be left out. HSE06 often makes so wide a gap too narrow, by a few tenths of an eV or, in the widest, by over 2 eV, so levels may lie further from one edge or both than is given, and one just inside the true gap may be missed. The edges' error also passes into the formation energies of charged states, and of those with a shallow or localised carrier."], "on_the_method": {"known_error": "Twenty donors' levels were 0.15 eV from measured ones on average, but the seven deeper than 0.1 eV were 0.4 off and the worst 1.4; formation energies were 0.5 eV off for Schottky and Frenkel pairs, nearly all in halides, and a like calculation of neutral oxygen vacancies was 0.8 eV off."}}, "run_times": {"this_property": ["Our DFT code, HSE06 single point (30 atoms, 36 k-points): 46 s on 16 vCPUs (AMD EPYC).", "Our DFT code, r²SCAN single point with band energies (30 atoms, 72 k-points, bands at 4 k-points): 16 s on 4 vCPUs (AMD EPYC).", "Our DFT code, r²SCAN DFPT Γ-point phonons, permittivity and Born charges with their ground state (30 atoms, 36 k-points, further k-points of its own for the field's response): 64 s on 16 vCPUs (AMD EPYC).", "pydefect, finite-size charge corrections, 13 runs: 2 to 3 s each on 4 vCPUs, summing to 31 s.", "Its runs, timed or not, include those on the perfect crystal, and any on an element, but not those behind its hull of competing phases."]}}